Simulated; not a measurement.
{"formula": "Ce3Sb2N2", "space_group": "C2/m", "property": "Mössbauer parameters", "of": {"nucleus": "121Sb"}, "method": {"name": "r²SCAN", "program": "dft", "known_error": "In our tests its isomer shifts missed 16 measured ones by 0.5 mm/s on average, and its quadrupole couplings missed 83 measured ones of various elements, three of them Sb's, by 10% in the median."}, "notes": ["The parameters are for atoms at rest. Velocities are for the γ ray of 37.13 keV. The coupling is eQVzz, for the ground level's tabulated quadrupole moment Q of −543 mb (Stone, IAEA, INDC(NDS)-0833, 2021).", "The isomer shift is against InSb, from the density at the nucleus by a straight line that is fitted to the measured shifts of 16 sites. In our tests that line put InSb itself at +0.47 mm/s, and not at zero. How well it ranks similar crystals hasn't been tested.", "Spin–orbit coupling is left out, which can move the gradients at and beside Ce and Sb. In our tests it moved some heavy elements' by next to nothing, and Bi's in Bi₂Se₃ by over half."], "caution": "The crystal's structure or ground state is in some doubt; see the notes after the results.", "structure": {"cell": {"a": 12.549, "b": 4.077, "c": 7.495, "beta": 121.94}, "sites": [["Ce", "2a", 0, 0, 0], ["Ce", "4i", 0.1974, 0, 0.7698], ["Sb", "4i", 0.4337, 0, 0.6437], ["N", "4i", 0.2007, 0, 0.0765]], "relaxed_in": "r²SCAN", "starting_structure": "a calculated one from the Alexandria database"}, "values": {"sites": {"Sb": {"isomer_shift_mm_per_s": 0.23, "quadrupole_coupling_mm_per_s": -7.23, "Vzz_1e21_V_per_m2": 16.5, "asymmetry": 0.14, "Vzz_axis": "at 69° to its shortest bond (to Ce)"}}}, "ground_state": {"method": "r²SCAN", "program": "dft", "energy_above_hull_meV_per_atom": 38, "magnetic_order": "none"}, "notes_on_the_results": {"notes": ["By Löwdin's projections, Sb's valence shell holds 1.57 s and 3.63 p electrons, of which the p orbital along the axis of Vzz holds 1.14 electrons, and the two across it 1.25 each on average. These counts move charge from anions to cations, so they compare only between sites with like neighbours, and to about 0.03 electron. In our tests an imbalance of under 0.2 electron followed the gradient poorly. In a few test crystals an s electron was worth about −19 mm/s of shift, and a p electron +1.", "The remaining notes are on the crystal's structure and ground state.", "In r²SCAN, a gap as narrow as this crystal's is often half the real one, or less."]}, "run_times": {"this_property": ["r²SCAN single point with electric field gradients (7 atoms, 240 k-points): 81 s on 4 vCPUs (Intel Xeon).", "r²SCAN single point (7 atoms, 240 k-points): 63 s on 4 vCPUs (Intel Xeon).", "Together these used 9.6 vCPU-minutes."]}}